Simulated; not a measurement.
{"formula": "CrMn3Ir12", "space_group": "P4/mmm", "property": "relaxed structure and formation energy", "method": {"name": "r²SCAN", "program": "dft", "known_error": "On magnetic metals in our tests, it missed measured formation enthalpies by 0.08 eV per atom and volumes by 2% on average. Its competing phases and elements may have used any of our builds. Put on one zero, their energies agreed within 0.13 meV per atom in nine of ten, but about one magnetic run in fifty ended in another state."}, "notes": ["A learned potential took the relaxation's first steps, and DFT finished it. No distortion of lower symmetry was looked for, except any that an order of spins or orbitals brings, so the crystal may be unstable against one.", "The values with spin–orbit coupling rest on a further run, with no atom moved and the spins started along c. All the others leave it out.", "The hull is built from a list of measured and predicted phases of these elements, in the same method. Most of those were relaxed by a learned potential and then loosely by DFT, which in a few left the potential's cell as it was.", "In our tests the cohesive energies of 22 transition metals missed by 0.4 eV per atom on average, and a compound carries its elements' errors in proportion.", "The states at the Fermi level are averaged over about 0.1 eV.", "A label such as Mn1 counts that element's sites, in the structure's order.", "The formation energy is relative to antiferromagnetic bcc Cr, antiferromagnetic δ-Mn (lower in r²SCAN than its usual form) and fcc Ir.", "Our list of phases has no other structure of this formula, so none was compared.", "r²SCAN puts the magnetic metals Cr, Fe and Co too low in energy beside many of their compounds, so one that has been made can seem unstable, most of all where that element is among its competing phases. In our tests, the formation energies of CoSb, Co₂P, Zr₂Co, HfCo₂, FeGe, FeSi and Cr₃Si lay about 0.1 to 0.2 eV per atom above measured ones, but those of Pt's alloys with Cr or Fe (CrPt₃, FePt, FePt₃ and Fe₃Pt) lay about as far below.", "r²SCAN can give a metal moments that are too large, or that the real one lacks, and can choose the wrong order."], "values": {"formation_energy_eV_per_atom": -0.236, "energy_above_hull_meV_per_atom": 16, "cohesive_energy_eV_per_atom": 6.4, "band_gap_eV": 0.0, "states_at_fermi_level_per_eV_per_atom": 0.82, "unenhanced_sommerfeld_coefficient_mJ_per_K2_per_mol_of_atoms": 1.93, "density_g_per_cm3": 18.87, "volume_Å3_per_atom": 13.88, "magnetic_order": "ferrimagnetic", "kind_of_order_is_decided_in_this_method": true, "net_moment_μB_per_formula_unit": 3.79, "formation_energy_with_spin_orbit_eV_per_atom": -0.243, "band_gap_with_spin_orbit_eV": 0.0, "states_at_fermi_level_with_spin_orbit_per_eV_per_atom": 0.81, "dimensions_of_bonding": 3, "is_polar": false, "nearest_neighbours_Å": {"Cr–Ir": 2.68, "Ir–Ir": 2.68, "Mn–Ir": 2.69}, "neighbours": {"Cr": "12 Ir (8 at 2.68 and 4 at 2.69 Å) [cuboctahedron]", "Mn1 and Mn2": "12 Ir at 2.69 to 2.71 Å [cuboctahedron]", "Ir1": "8 Ir at 2.68 Å and 4 Cr at 2.69 Å [cuboctahedron]", "Ir2, Ir3 and Ir5": "4 Mn at 2.69 to 2.71 Å and 8 Ir at 2.69 to 2.72 Å [cuboctahedron]", "Ir4": "2 Cr at 2.68 Å, 8 Ir (2 at 2.68, 4 at 2.69 and 2 at 2.72 Å) and 2 Mn at 2.71 Å [cuboctahedron]"}, "shortest_distances_of_other_pairs_Å": {"Cr–Mn": 3.81, "Cr–Cr": 3.81, "Mn–Mn": 3.81}, "lowest_mixture_of_other_formulas": [{"formula": "MnIr7", "space_group": "Fm-3m", "share_of_atoms": 0.5, "formation_energy_eV_per_atom": -0.144, "structure_is_from": "Alexandria"}, {"formula": "CrIr3", "space_group": "Pm-3m", "share_of_atoms": 0.25, "formation_energy_eV_per_atom": -0.249, "structure_is_from": "the Materials Project"}, {"formula": "MnIr", "space_group": "P4/mmm", "share_of_atoms": 0.25, "formation_energy_eV_per_atom": -0.471, "structure_is_by_analogy": true}], "energy_above_that_mixture_meV_per_atom": 16}, "structure": {"cell": {"a": 3.81, "c": 15.299}, "sites": [["Cr", "1a", 0, 0, 0], ["Mn", "1b", 0, 0, 0.5], ["Mn", "2g", 0, 0, 0.2489], ["Ir", "1c", 0.5, 0.5, 0], ["Ir", "1d", 0.5, 0.5, 0.5], ["Ir", "2h", 0.5, 0.5, 0.2494], ["Ir", "4i", 0, 0.5, 0.1229], ["Ir", "4i", 0, 0.5, 0.3746]], "relaxed_in": "r²SCAN", "before_relaxation": {"source": "a calculated one from the Alexandria database", "space_group": "P4/mmm", "cell": {"a": 3.821, "c": 15.323}, "sites": [["Cr", "1a", 0, 0, 0], ["Mn", "1b", 0, 0, 0.5], ["Mn", "2g", 0, 0, 0.2509], ["Ir", "1c", 0.5, 0.5, 0], ["Ir", "1d", 0.5, 0.5, 0.5], ["Ir", "2h", 0.5, 0.5, 0.2496], ["Ir", "4i", 0, 0.5, 0.1236], ["Ir", "4i", 0, 0.5, 0.3755]]}}, "run_times": {"relaxation_and_ground_state": ["The learned potential PET-OMat, first guess at the structure, which DFT may not use (16 atoms): 6 s on 4 vCPUs (AMD EPYC).", "r²SCAN single point, 2 runs (16 atoms, spin-polarised): 43 s (36 k-points) and 1.7 min (200 k-points, light settings) on 4 vCPUs (AMD EPYC).", "r²SCAN single point, 2 runs (16 atoms, spin-polarised, light settings): 31 s (196 k-points) and 40 s (200 k-points) on 16 vCPUs (AMD EPYC).", "r²SCAN relaxation, 3 runs (16 atoms, spin-polarised): from 16 s (196 k-points, 5 steps) to 49 s (972 k-points, 4 steps) on 16 vCPUs (AMD EPYC), summing to 87 s.", "r²SCAN single point, 5 runs (16 atoms, 200 k-points, spin-polarised, light settings): 31 to 36 s each on 4 vCPUs (AMD EPYC), summing to 2.8 min.", "r²SCAN single point, 16 runs (spin-polarised): from 9 s (16 atoms, 196 k-points, light settings) to 82 s (32 atoms, 128 k-points, light settings) on 16 vCPUs, summing to 7.7 min.", "r²SCAN single point with band energies (16 atoms, 972 k-points, bands at 111 k-points, spin-polarised): 48 s on 16 vCPUs (AMD EPYC).", "r²SCAN single point with density of states (16 atoms, 98 k-points, 784-point k-mesh for the density of states, spin-polarised): 21 s on 16 vCPUs (AMD EPYC).", "r²SCAN+SOC single point with density of states (16 atoms, 98 k-points, 784-point k-mesh for the density of states): 68 s on 16 vCPUs (AMD EPYC).", "Together these used 3.7 vCPU-hours."]}}